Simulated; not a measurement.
{"film": "Ni2Al3", "face": "Ni₂Al₃(10-11)", "precursor": "Ni(CO)4", "co_reactants": ["AlH(CH3)2"], "about": "A calculated cycle of thermal atomic layer deposition (ALD), in growth on one face of the film itself, so it says nothing of nucleation on another material. Its values are calculated, and use a measurement only where they say so. The precursor and the process may never have been tried, and volatility wasn't calculated. * marks an adsorbed species, (g) a gas and (s) a solid. Formulas show which atoms are joined, and no multiple bonds.", "caveat": "In rev-vdW-DF2's tests of this slab with Cl, CO and an adatom, a finer k-mesh than the energies' moved an energy of adsorption by up to 0.01 eV (0.9%), a wider cell (where the site was the same) by 0.01 eV (0.9%), and more held layers by 0.04 eV (2.9%), where the percentages are of those energies' mean size.", "series": ["Thermal ALD on Ni₂Al₃(10-11) with AlH(CH3)2, in which the metal's precursor changes", "Thermal ALD on Ni₂Al₃(10-11) from Ni(CO)4, in which the co-reactant changes", "Thermal ALD from Ni(CO)4 and AlH(CH3)2, in which the film or its face changes"], "conditions": "Ni(CO)4 at 10 Pa for 2 s, then AlH(CH3)2 at 100 Pa for 10 s, each followed by 5 s in vacuum. Single AlH(CH3)2 units are in equilibrium with larger molecules, which are taken to land as such units with no barrier.", "method": {"slab": "The slab was cut from the crystal at rev-vdW-DF2's lattice (a = 4.023, c = 4.895 Å), and is 8.5 Å thick, with its lowest 56% of atoms held and Al outermost. In rev-vdW-DF2 it had the lowest surface energy of 27 endings of 9 low-index faces that aren't polar, each in its smallest cell, at chemical potentials midway between those of the film's equilibria with its two neighbouring solids.", "dft": "Plane-wave PAW DFT in our DFT code. Each adsorbed fragment and each step was calculated alone on a slab about 11 to 14 Å wide. Learned potentials proposed poses and paths, and rev-vdW-DF2 gave the structures and the adsorbates' harmonic vibrations. r²SCAN+rVV10, optB88-vdW and RPBE are single points on those. optB88-vdW is close kin to rev-vdW-DF2, so their agreement shows little. RPBE has no dispersion, and can leave a molecule unbound on those structures, which acts as a false barrier to its landing, so its kinetics means little for bulky precursors.", "network": "The steps were listed by rule: the loss of each ligand, the scissions of small fragments, chosen transfers of H and of ligands, and the ways to volatile products. A step outside that list may be faster. A metal complex or silane that any of our cycles doses is taken only in the pose in which it lands, even where a step makes it on the face. Some have a form that is lower by 0.2 to about 2 eV, so such a step can be far too slow. No step here joins C* to C2*, which can matter. The co-reactant by itself runs on all this cycle's steps, which depend on the precursor's ligands, so its own deposit, and whether growth counts as self-limited, can differ greatly between cycles on one face.", "rates": "Harmonic transition-state theory, on the adsorbates' own modes less a saddle's lowest, with those under 50 cm⁻¹ raised to that, and ideal gases with their full entropy. There's no tunnelling, and equivalent paths count once. Diffusion and a molecule's landing in its adsorbed state are assumed to have no barrier. An atom joins or leaves a solid, with no barrier, as a bare adatom. On a flat face a lone one usually lies well above the solid, so the last ligand may leave more easily at a real step or island. A metal atom can also do so with one of the face's O, as at a kink, and in a further run with one halogen. Either can give etching, which may or may not be real. Where DFT's layers of a compound film's own elements, or of Al or Zn, gather into islands, atoms also pass straight between those and the solids, which can speed etching as well as growth, though a step's values are a lone adatom's. Other atoms first have to leave theirs.", "simulation": "Our own mean-field rate equations, with 15 sites a nm² and nothing fitted to measurements, ran from the clean face for up to 100 cycles. Residues can go on building up for thousands, so even a growth that isn't marked as still changing may later fall, or stop. By-products never return, one with a metal, Si or B but no C or H leaves no faster than its vapour pressure in that functional allows (where it isn't also a reactant, and the calculated solids and 100 Pa of O2 can make it up; RPBE's is often many powers of ten above the others', and can give false etching), and the face keeps its structure. In a cycle, residues stay on top and block the face, and a solid that their chemical potentials favour is only noted. The precursor was also run by itself, on the steps that all its cycles on this face share, and once more with its metal's carbides, nitrides, oxides and phosphides free to grow and one atomic layer of the film within reach. Any carbon of its own can also become graphite, with no barrier, in a third such run, and in no other. In those three its own O, and its N except on a nitride, are crowded as its other fragments are. No other solid has a surface of its own, so the model can miss the growth of an oxide that ends a real window. The cycles ended sooner only where they repeated exactly, or were very slow to integrate. Any others are marked as still changing if their deposit varied by over 5% plus 0.005 atoms a nm² in the last 30, unless they swing. A swing's mean can depend on the time steps. The metal and each calculated compound of the film's two elements can grow, with no barrier to nucleation or to mixing, though a bare metal atom reaches a compound only through its pure solid, and one atomic layer of the earlier film can react in each cycle, or in the whole of a reactant's run by itself. Many windows rest on that depth. Bare foreign adatoms that are under 1e-20 a site name no solid, unless the face also holds islands of them, or bare carbon chains.", "crowding": "A fragment's binding weakens as in DFT's layers of it, or of one with the same two or more atoms other than H, and steeply beyond the densest, which a small cell can make too sharp for a large ligand. Any other, and NH3, is raised by the layer's spreading pressure times its van der Waals footprint, and if it's volatile by at most its binding. Any attraction in DFT's layers is left out, unless single atoms gather into islands. A gas with a calculated vapour pressure counts as volatile above 1e-4 Pa, a sharp switch that can itself start or stop the growth. Only this cycle's own layers lend their curves, so another cycle on this face may crowd the same fragment differently. A molecule that may lie on top of the layer takes almost no room, so one that evaporates slowly can pile up past a layer. A metal complex's saddle is raised as its reactants are, and any other by the mean of its two sides. There are no hydrogen bonds between unlike species, so NH3 and H2O are hindered too much. In 5678 of our rev-vdW-DF2 calculations of a fragment or a saddle in a layer of another, made after this rule was chosen, the mean rise was 0.52 eV, and 0.80 eV by this rule, whose mean error was 0.50 eV (77% of the rises' mean size). 40% of those layers were of O, CO, Cl or F, and 75% on pure metals. A full layer can jam, since a step's products need their whole size in it, which can give a false lack of growth. Growth can be very sensitive to those sizes: making one residue 7% smaller cut one cycle's a hundredfold, and giving fragments that differ only in H their own sizes, in place of one, moved some onsets by over 200 K, in several functionals alike. The model also assumes that H crowds only H, that bare metal atoms crowd only each other, that a co-reactant's own O, N, halogen, Si, B, Al or Zn species crowd only each other (but for O beside a halide or oxide precursor), and that all the rest crowd each other. In DFT's layers those groups do crowd each other. The assumption stands in for a real layer's defects and for reactions on top of it, so the groups' amounts can add up to more than a real face holds. One further run has a single group."}, "checks_against_measurements": ["This model missed our pass mark against published processes (70% of each outcome right, and temperatures within 50 K, better than guessing their median and 75% in order). So did an earlier version, whose cases guided its changes. It ran at its own doses, on flat faces, and is fitted to no case, but wasn't built blind to any. Growth counted, self-limited or not, at any temperature that the paper tried, unless one foreign solid stayed favoured. The figures are rev-vdW-DF2's. Its new cases are too few for a pass. Of 6 processes that grew the metal, it grew it in 3, but all of those are just old cases with one more dose. In 6 that grew an oxide or a nitride, it grew no metal, but nothing else either. For 7 precursors, its temperatures of decomposition were a mean 219 K from the published ones (42% of the absolute temperature; +162 K with its sign), or 120 K (23%; +40 K) if their carbon can become graphite, against 85 K for guessing their median. Many of the published ones are only upper bounds, and one is disputed. On the old cases, which are no test of the changes, it grew the metal in 19 of the 24 that did (RPBE in 4, and rev-vdW-DF2 in 2 if every adsorbate crowds every other), and wrongly in 3 of the 11 that didn't. It was off by 78 K (16%; +58 K) in 18 lowest reported temperatures of growth, against 47 K for guessing, and by 267 K (50%; +255 K) in 8 of decomposition, or 126 K (24%; +37 K) with graphite, against 86 K. Temperatures outside 50 to 650 °C count as those ends, and without graphite 9 of the 15 precursors didn't decompose below 650 °C. Most of the processes that grew the metal burn the ligands of Ru, Rh or Ir, and none confirms the model's growth from a chloride, or of a silicide or an aluminide.", "The model also missed our pass mark on published processes for Co, Cu, Ni, Pt, W and four nitrides, with no silicide or aluminide among them. They were listed beforehand, but the model was then changed after runs on closely related cycles, and a few weren't calculated. In rev-vdW-DF2 it grew the metal in 13 of 15 that did (7 if every adsorbate crowds every other, and 4 in RPBE), though two of those were only a Cu precursor's own decomposition. The count stayed at 13 until more of nitrogen's steps were added, which made it 14, but that came after these results had been seen, so the gain is no test. It grew the metal in just 2 of 12 more that had been set aside as poorer tests. It grew a conducting nitride in 2 of 10 that did, and only from 450 °C. Of 28 that gave an oxide, another nitride or nothing, it wrongly grew the conductor in 11 (4 with that crowding), and nothing in 14. With O₂ or O₃ as the only co-reactant, all 12 processes of Co, Cu, Ni and W really gave oxides, but it gave the metal in 7. It was off by a mean 122 K (23% of the absolute temperature; +89 K with its sign) in 11 lowest reported temperatures of growth, most of all on the nitrides, against 79 K for guessing their median. In 11 temperatures of decomposition, many only bounds and none on Cu or Ni, it was off by 264 K (51%; +264 K), or 135 K (26%; +84 K) with graphite, against 66 K. Those figures count as 650 °C the 2 that didn't grow below that, and the 7 that didn't decompose (1 with graphite).", "Against the tabulated enthalpies of 26 whole reactions of 12 precursors (halides, carbonyls and RuO₄), for each molecule of precursor, the mean absolute error was 1.57 eV (47% of the mean size) in rev-vdW-DF2, 1.59 (47%) in r²SCAN+rVV10, 1.94 (57%) in optB88-vdW and 1.76 (52%) in RPBE. Every one was too far uphill in every method, so the methods' spread doesn't show this error. VASP repeated three of them in all but RPBE, and was a further 0.05 to 0.36 eV uphill (2% to 13% of the error). In rev-vdW-DF2, 93 differences between them of over 0.3 eV (5.1 on average) were 15% off, and 95% had the right sign. So rev-vdW-DF2 missed our pass mark (0.5 eV and 15%). For 3 that burn two precursors' ligands, the mean absolute error was 5.53 eV (8.9% of the mean size) in rev-vdW-DF2, 4.46 (7.1%) in r²SCAN+rVV10, 5.67 (9.1%) in optB88-vdW and 4.88 (7.8%) in RPBE. So rev-vdW-DF2 missed our pass mark (the same).", "Against 15 barriers of small molecules on Ru, Rh, Ir and NiAl, derived from measurements (three are those of functionals that match molecular beams, one of them RPBE), the mean absolute error was 0.41 eV (46% of the mean size) in rev-vdW-DF2, 0.50 (55%) in r²SCAN+rVV10, 0.35 (39%) in optB88-vdW and 0.16 (18%) in RPBE. On average rev-vdW-DF2 put the 7 from the gas 0.56 eV (77%) too low, the 5 splittings on the surface 0.29 eV (31%) too low and the 3 recombinations 0.28 eV (22%) too high. In rev-vdW-DF2, 29 differences between them of over 0.2 eV (0.87 on average) were 58% off, and 86% had the right sign. So rev-vdW-DF2 missed our pass mark (0.2 eV and 25%, with differences under 50% off and 85% right in sign). RPBE met it. Trends between faces are barely tested. No measured case had a halogen, a precursor or a large ligand, or was on Mo or a silicide.", "Against 9 binding energies of H, O and small molecules on Ru, Rh and Ir, derived from measurements, the mean absolute error was 0.33 eV (29% of the mean size) in rev-vdW-DF2, 0.49 (43%) in r²SCAN+rVV10, 0.33 (29%) in optB88-vdW and 0.29 (25%) in RPBE. In rev-vdW-DF2, all of them were too strong. RPBE's error is mostly that of NH₃ and two alkanes, which it binds too weakly or not at all. In rev-vdW-DF2, 7 differences between them of over 0.2 eV (0.61 on average) were 25% off, and 100% had the right sign. So rev-vdW-DF2 missed our pass mark (0.2 eV and 25%, with differences under 50% off and 85% right in sign). Trends between faces are barely tested. No measured case had a halogen, a precursor or a large ligand, or was on Mo or a compound."], "this_network": {"fragments": 46, "steps": {"with a saddle": 68, "with no saddle on their lowest proposed path": 1}, "layers": 13}, "how_steps_are_given": "Each functional's list is the reaction energy and the barrier (electronic, in eV), and log10 of the rate constant per second at 200, 300 and 400 °C. All are for the bare face, and count from reactants that lie apart, so crowding changes them. A rate is the constant times each reactant's coverage, and a landing's is for one site at its dose's pressure. The bonds and the prefactor are rev-vdW-DF2's, and the prefactor goes with the electronic barrier at 300 °C. The lists of fastest steps rank only scissions, chosen transfers and desorption, and not additions or most other reverse steps, which may be faster.", "cycle": {"simulation": "rev-vdW-DF2's at 50 °C", "outcome": "unlimited growth, off the film's composition, with solid C favoured; the co-reactant by itself, from the clean face, goes on depositing its own metal", "its last cycle's balance for each Ni atom, to two figures, without traces but with side reactions, which an endless supply of gas can make huge": "Ni(CO)4(g) + 10 [AlH(CH3)2]2(g) + 230 AlH(CH3)2(g) → 0.019 Ni2Al3(s) + 0.96 NiAl3(s) + 80 Al(s) + 160 Al(CH3)3(g) + 4 CO(g) + 120 H2(g)", "route": "One closed route along that cycle's net flows, for one unit of NiAl3. Others run beside it, so its net reaction needn't be the balance.", "net": {"reaction": "Ni(CO)4(g) + 9 AlH(CH3)2(g) → NiAl3(s) + 6 Al(CH3)3(g) + 4 CO(g) + 9/2 H2(g)", "electronic energy, and free energy at 200, 300 and 400 °C with each gas at 1 bar, in eV": {"rev-vdW-DF2": [-2.88, -4.75, -5.15, -5.53], "r²SCAN+rVV10": [-3.2, -5.07, -5.47, -5.85], "optB88-vdW": [-2.53, -4.4, -4.8, -5.18], "RPBE": [-2.65, -4.52, -4.92, -5.3]}, "agreement": "The functionals agree on the sign at 300 °C, where they differ by up to 0.67 eV, or 13% of its mean size.", "by_other_methods": {"about": "Enthalpy at 298 K, partly from measurement. The gases and the solid's free atoms are in each method, in Gaussians, with rev-vdW-DF2's vibrations. The atoms condense by their elements' measured enthalpies of sublimation (CRC Handbook, 2000), and a compound forms from its elements in rev-vdW-DF2. It has no spin–orbit coupling, whose lowering of a heavy atom would put deposition further downhill. No rate or simulation uses it. Against the tabulated enthalpies of 12 reductions of gaseous halides and oxides by H₂, the mean absolute error was 0.46 eV (20% of the mean size) in ωB97M-V, 0.55 (23%) in ωB97M(2) and 0.35 (15%) in CCSD(T). So ωB97M-V missed our pass mark (0.5 eV and 15%). On the 26 reactions by which the slabs' methods were checked, the mean absolute error was 0.72 eV (21% of the mean size) in ωB97M-V, 0.85 (25%) in ωB97M(2) and 0.32 (9.4%) in CCSD(T). On the 3 that burn ligands, the mean absolute error was 1.68 eV (2.7% of the mean size) in ωB97M-V, 1.68 (2.7%) in ωB97M(2) and 0.32 (2.1%) in CCSD(T) (on the 1 that gave a value). No scored case had Rh or Ir. The double hybrid ωB97M(2) can break down on Ni and Co complexes: it gives 4.0 eV for Ni(CO)4 → Ni + 4 CO, over twice CCSD(T)'s 1.9. No scored case had Co.", "enthalpy_at_25_°C_eV": {"CCSD(T)": -3.75, "ωB97M-V": -4.56, "ωB97M(2)": -1.35}}}, "doses": [{"dose": "Ni(CO)4", "sum": "Ni(CO)4(g) → Ni(CO)* + 3 CO(g)", "steps": [{"step": "Ni(CO)4(g) → Ni(CO)4*", "rev-vdW-DF2": [-2.14, 0.0, 3.8, 3.7, 3.7], "r²SCAN+rVV10": [-2.46, 0.0, 3.8, 3.7, 3.7], "optB88-vdW": [-2.34, 0.0, 3.8, 3.7, 3.7], "RPBE": [-0.37, 0.0, 1.5, 0.8, 0.4]}, {"step": "Ni(CO)4* → Ni(CO)3* + CO*", "rev-vdW-DF2": [-0.7, 9.8, 10.2, 10.5], "r²SCAN+rVV10": [-0.89, 0.19, 10.3, 10.7, 10.9], "optB88-vdW": [-0.61, 0.26, 9.5, 10.0, 10.3], "RPBE": [-0.83, 0.23, 9.9, 10.3, 10.6], "bonds_at_the_saddle": "Ni–C 2.79 Å", "log10_prefactor": 12.3}, {"step": "Ni(CO)3* → Ni(CO)2* + CO*", "rev-vdW-DF2": [-0.75, 0.26, 10.2, 10.6, 11.0], "r²SCAN+rVV10": [-0.86, 0.33, 9.4, 10.0, 10.5], "optB88-vdW": [-0.79, 0.27, 10.1, 10.6, 10.9], "RPBE": [-0.78, 0.19, 10.9, 11.3, 11.5], "bonds_at_the_saddle": "Ni–C 2.67 Å", "log10_prefactor": 13.0}, {"step": "Ni(CO)2* → Ni(CO)* + CO*", "rev-vdW-DF2": [0.27, 0.85, 4.0, 5.5, 6.6], "r²SCAN+rVV10": [0.31, 1.1, 1.4, 3.4, 4.8], "optB88-vdW": [0.19, 0.81, 4.4, 5.9, 6.9], "RPBE": [0.59, 0.83, 4.2, 5.7, 6.8], "bonds_at_the_saddle": "Ni–C 2.67 Å", "log10_prefactor": 13.0}, {"step": "CO* → CO(g)", "times": "3", "rev-vdW-DF2": [1.4, 1.4, 2.3, 4.8, 6.5], "r²SCAN+rVV10": [1.64, 1.64, -0.2, 2.7, 4.8], "optB88-vdW": [1.44, 1.44, 1.9, 4.5, 6.3], "RPBE": [0.75, 0.75, 9.2, 10.5, 11.4], "log10_prefactor": 17.1}]}, {"dose": "AlH(CH3)2", "sum": "9 AlH(CH3)2(g) + Ni(CO)* → NiAl3(s) + 6 Al(CH3)3(g) + CO(g) + 9/2 H2(g)", "steps": [{"step": "AlH(CH3)2(g) → AlH(CH3)2*", "times": "9", "rev-vdW-DF2": [-1.83, 0.0, 3.7, 4.8, 4.9], "r²SCAN+rVV10": [-1.94, 0.0, 2.7, 4.1, 4.8], "optB88-vdW": [-1.9, 0.0, 3.6, 4.7, 4.9], "RPBE": [-1.33, 0.0, 4.6, 5.0, 4.9]}, {"step": "AlH(CH3)2* → AlH(CH3)* + CH3*", "times": "9", "rev-vdW-DF2": [-0.46, 0.18, 10.0, 10.4, 10.6], "r²SCAN+rVV10": [-0.53, 0.09, 11.1, 11.2, 11.3], "optB88-vdW": [-0.41, 0.27, 9.1, 9.6, 10.0], "RPBE": [-0.5, 0.31, 8.7, 9.2, 9.6], "bonds_at_the_saddle": "Al–C 2.40 Å", "log10_prefactor": 12.0}, {"step": "AlH(CH3)* → Al(CH3)* + H*", "times": "9", "rev-vdW-DF2": [-0.14, 0.25, 10.6, 11.1, 11.4], "r²SCAN+rVV10": [-0.17, 0.27, 10.4, 10.9, 11.2], "optB88-vdW": [-0.17, 0.23, 10.8, 11.2, 11.5], "RPBE": [-0.13, 0.27, 10.4, 10.9, 11.2], "bonds_at_the_saddle": "Al–H 3.01 Å", "log10_prefactor": 13.3}, {"step": "Ni(CO)* → Ni* + CO*", "rev-vdW-DF2": [0.51, 0.95, 2.9, 4.6, 5.8], "r²SCAN+rVV10": [0.51, 1.1, 1.2, 3.2, 4.7], "optB88-vdW": [0.42, 0.89, 3.5, 5.1, 6.2], "RPBE": [0.84, 0.94, 3.0, 4.7, 5.9], "bonds_at_the_saddle": "Ni–C 2.59 Å", "log10_prefactor": 12.9}, {"step": "Al(CH3)* → Al* + CH3*", "times": "3", "rev-vdW-DF2": [-0.22, 0.72, 4.6, 5.9, 6.8], "r²SCAN+rVV10": [-0.18, 0.81, 3.6, 5.1, 6.1], "optB88-vdW": [-0.22, 0.76, 4.2, 5.5, 6.5], "RPBE": [-0.11, 0.93, 2.4, 4.0, 5.2], "bonds_at_the_saddle": "Al–C 2.46 Å", "log10_prefactor": 12.2}, {"step": "Al(CH3)* + CH3* → Al(CH3)2*", "times": "6", "rev-vdW-DF2": [0.64, 0.66, 5.2, 6.4, 7.3], "r²SCAN+rVV10": [0.61, 0.66, 5.1, 6.4, 7.2], "optB88-vdW": [0.7, 0.7, 4.7, 6.0, 6.9], "RPBE": [0.75, 0.76, 4.1, 5.5, 6.5], "bonds_at_the_saddle": "Al–C 2.41 Å", "log10_prefactor": 12.2}, {"step": "Al(CH3)2* + CH3* → Al(CH3)3*", "times": "6", "rev-vdW-DF2": [0.58, 0.58, 6.3, 7.4, 8.2], "r²SCAN+rVV10": [0.64, 0.66, 5.4, 6.6, 7.5], "optB88-vdW": [0.58, 0.58, 6.4, 7.5, 8.2], "RPBE": [0.65, 0.65, 5.6, 6.8, 7.6], "bonds_at_the_saddle": "Al–C 2.43 Å", "log10_prefactor": 12.5}, {"step": "Al(CH3)3* → Al(CH3)3(g)", "times": "6", "rev-vdW-DF2": [1.17, 1.17, 5.8, 7.8, 9.2], "r²SCAN+rVV10": [1.32, 1.32, 4.2, 6.5, 8.1], "optB88-vdW": [1.18, 1.18, 5.7, 7.8, 9.2], "RPBE": [0.38, 0.38, 13.0, 13.1, 13.1], "log10_prefactor": 18.1}, {"step": "CO* → CO(g)", "values": "as above"}, {"step": "2 H* → H2*", "times": "9/2", "rev-vdW-DF2": [0.8, 1.05, 2.4, 4.2, 5.6], "r²SCAN+rVV10": [0.92, 1.19, 0.9, 3.0, 4.5], "optB88-vdW": [0.87, 1.13, 1.5, 3.5, 5.0], "RPBE": [0.73, 1.05, 2.3, 4.2, 5.6], "bonds_at_the_saddle": "H–H 0.92 Å", "log10_prefactor": 13.4}, {"step": "H2* → H2(g)", "times": "9/2", "rev-vdW-DF2": [0.05, 0.05, 11.5, 11.4, 11.3], "r²SCAN+rVV10": [0.05, 0.05, 11.5, 11.4, 11.3], "optB88-vdW": [0.06, 0.06, 11.3, 11.3, 11.2], "RPBE": [-0.01, 0.0, 12.1, 11.9, 11.8], "log10_prefactor": 11.8}, {"step": "Ni* → Ni(s)", "reaction_energy_eV": {"rev-vdW-DF2": 0.06, "r²SCAN+rVV10": -0.2, "optB88-vdW": 0.13, "RPBE": 0.2}}, {"step": "1/3 Ni(s) + Al* → 1/3 NiAl3(s)", "times": "3", "reaction_energy_eV": {"rev-vdW-DF2": -0.47, "r²SCAN+rVV10": -0.54, "optB88-vdW": -0.41, "RPBE": -0.43}}]}]}, "competing_reactions": {"fastest_steps_of_each_reactant_and_ligand": {"Ni(CO)4*": [{"step": "Ni(CO)4* → Ni(CO)3* + CO*", "values": "as above"}, {"step": "Ni(CO)4* → Ni(CO)4(g)", "rev-vdW-DF2": [2.14, 2.14, -3.6, 0.4, 3.2], "r²SCAN+rVV10": [2.46, 2.46, -6.9, -2.4, 0.8], "optB88-vdW": [2.34, 2.34, -5.7, -1.3, 1.7], "RPBE": [0.37, 0.37, 13.0, 13.1, 13.1], "log10_prefactor": 19.3}], "AlH(CH3)2*": [{"step": "AlH(CH3)2* → AlH(CH3)* + CH3*", "values": "as above"}, {"step": "AlH(CH3)2* → Al(CH3)2* + H*", "rev-vdW-DF2": [0.05, 0.56, 6.3, 7.3, 8.0], "r²SCAN+rVV10": [-0.09, 0.51, 6.9, 7.8, 8.4], "optB88-vdW": [0.12, 0.64, 5.6, 6.7, 7.5], "RPBE": [0.13, 0.67, 5.1, 6.4, 7.2], "bonds_at_the_saddle": "Al–H 2.76 Å", "log10_prefactor": 12.3}, {"step": "AlH(CH3)2* → AlH(CH3)2(g)", "rev-vdW-DF2": [1.83, 1.83, -1.6, 1.6, 3.8], "r²SCAN+rVV10": [1.94, 1.94, -2.9, 0.6, 3.0], "optB88-vdW": [1.9, 1.9, -2.4, 1.0, 3.3], "RPBE": [1.33, 1.33, 3.7, 5.9, 7.5], "log10_prefactor": 17.6}], "CO*": [{"step": "CO* → C* + O*", "rev-vdW-DF2": [-2.45, 0.53, 7.4, 8.4, 9.0], "r²SCAN+rVV10": [-2.65, 0.62, 6.4, 7.5, 8.3], "optB88-vdW": [-2.54, 0.45, 8.2, 9.0, 9.6], "RPBE": [-2.36, 0.56, 7.0, 8.1, 8.8], "bonds_at_the_saddle": "C–O 2.07 Å", "log10_prefactor": 13.0}, {"step": "CO* → CO(g)", "values": "as above"}], "CH3*": [{"step": "CH3* → CH2* + H*", "rev-vdW-DF2": [-0.02, 1.44, -1.7, 0.7, 2.4], "r²SCAN+rVV10": [0.0, 1.56, -2.9, -0.3, 1.5], "optB88-vdW": [-0.07, 1.49, -2.2, 0.3, 2.1], "RPBE": [0.02, 1.5, -2.4, 0.2, 1.9], "bonds_at_the_saddle": "C–H 1.63 Å", "log10_prefactor": 13.4}, {"step": "CH3* → CH3(g)", "rev-vdW-DF2": [2.63, 2.63, -11.2, -6.5, -3.3], "r²SCAN+rVV10": [2.53, 2.53, -10.2, -5.7, -2.6], "optB88-vdW": [2.64, 2.64, -11.3, -6.7, -3.4], "RPBE": [2.27, 2.27, -7.3, -3.3, -0.6], "log10_prefactor": 16.6}]}, "the_precursor_alone": {"about": "One dose and purge of the precursor on the clean face at 400 °C, in rev-vdW-DF2's simulation.", "gases_given_off_less_taken_up_per_nm2": {"CO(g)": 140000, "Ni(CO)4(g)": -35000}, "left_on_each_nm2": {"Ni*": 12, "C*": 2.6, "O*": 2.6}, "one_of_its_routes": "Ni(CO)4(g) → Ni(s) + 4 CO(g)", "steps": [{"step": "Ni(CO)4(g) → Ni(CO)4*", "values": "as above"}, {"step": "Ni(CO)4* → Ni(CO)3* + CO*", "values": "as above"}, {"step": "Ni(CO)3* → Ni(CO)2* + CO*", "values": "as above"}, {"step": "Ni(CO)2* → Ni(CO)* + CO*", "values": "as above"}, {"step": "Ni(CO)* → Ni* + CO*", "values": "as above"}, {"step": "CO* → CO(g)", "times": "4", "values": "as above"}, {"step": "Ni* → Ni(s)", "values": "as above"}]}, "by_thermodynamics": {"about": "Each reactant's most favourable overall reaction by itself or with the film, whatever its rate, among the calculated solids and this network's gases, by rev-vdW-DF2's free energy at 300 °C.", "Ni(CO)4": {"reaction": "11/3 Ni2Al3(s) + Ni(CO)4(g) → 4/3 Al2O3(s) + 25/3 NiAl(s) + 4 C(s)", "electronic energy, and free energy at 200, 300 and 400 °C with each gas at 1 bar, in eV": {"rev-vdW-DF2": [-15.42, -13.71, -13.37, -13.03], "r²SCAN+rVV10": [-16.81, -15.1, -14.76, -14.42], "optB88-vdW": [-15.7, -13.98, -13.65, -13.3], "RPBE": [-11.75, -10.04, -9.71, -9.36]}, "agreement": "The functionals agree on the sign at 300 °C, where they differ by up to 5.05 eV, or 39% of its mean size."}, "AlH(CH3)2": {"reaction": "AlH(CH3)2(g) → 1/4 Al4C3(s) + H2(g) + 5/4 CH4(g)", "electronic energy, and free energy at 200, 300 and 400 °C with each gas at 1 bar, in eV": {"rev-vdW-DF2": [-1.36, -1.75, -1.82, -1.89], "r²SCAN+rVV10": [-1.48, -1.88, -1.94, -2.01], "optB88-vdW": [-1.33, -1.72, -1.79, -1.85], "RPBE": [-0.99, -1.39, -1.45, -1.52]}, "agreement": "The functionals agree on the sign at 300 °C, where they differ by up to 0.49 eV, or 28% of its mean size."}}, "decomposition_in_the_gas": {"method": "Single points in Gaussian bases in our DFT code, on PBE0-D3(BJ) structures, for the single steps that a search with the learned potential OrbMol-v2 found likeliest. Saddles have transition-state theory's rates, and bonds that break without one a ceiling, from rejoining at every collision. The rates are for 10 Pa of the vapour in 100 Pa of N2, and are forward ones alone, so less is lost where the products rejoin. Surfaces, chains and routes of several steps aren't counted, and can be far faster. Against 5 measured rates of silanes' and aluminium alkyls' eliminations at high pressure, the rates were off by a mean factor of 18.1 in ωB97M-V, 19.8 in PBE0-D3(BJ) and 86.0 in r²SCAN-D4. As free-energy barriers, in ωB97M-V, 8 differences between them of over 0.2 eV (0.68 on average) were 29% off, and 100% had the right sign. So ωB97M-V missed our pass mark (tenfold, with differences under 50% off and 85% right in sign). No transition metal's rate was checked, nor the slowing at low pressure. These rates aren't in the simulation.", "Ni(CO)4": {"fastest_at_400_°C": "Ni(CO)4 → Ni(CO)3 + CO", "doubts": ["Some of these results are doubtful; see the notes after them."], "log10 of a ceiling on the calculated channels' forward rate per second at 200, 300 and 400 °C": {"ωB97M-V": [4.4, 5.4, 6.0], "PBE0-D3(BJ)": [3.4, 4.7, 5.5], "r²SCAN-D4": [1.8, 3.6, 4.7], "ωB97M(2)": [0.3, 2.5, 3.9], "CCSD(T)": [2.6, 4.2, 5.1]}, "notes_on_the_results": {"doubts": ["ωB97M-V's energy of Ni(CO)4 → Ni(CO)3 + CO is 29 kJ/mol below CCSD(T)'s 131 (both electronic), so the main value is unsure."]}}, "AlH(CH3)2": {"fastest_at_400_°C": "AlH(CH3)2 → AlH(CH3) + CH3", "log10 of a ceiling on the calculated channels' forward rate per second at 200, 300 and 400 °C": {"ωB97M-V": [-20.9, -14.0, -9.5], "PBE0-D3(BJ)": [-19.9, -12.5, -7.8], "r²SCAN-D4": [-18.8, -11.5, -6.9], "ωB97M(2)": [-21.1, -13.9, -9.3], "CCSD(T)": [-20.2, -13.2, -8.7]}, "notes_on_the_results": {"doubts": ["The splitting of Al2H2(CH3)4 or Al3H3(CH3)6 isn't counted as decomposition. In ωB97M-V, under 0.1% of the formula units in 10 Pa are single AlH(CH3)2 at 100 °C, and 99.9% at 400 °C. The total lacks their reactions with each other, and the oligomers' own channels."]}}}}, "simulated_growth": {"about": "Simulated every 25 °C. Growth is the metal's atoms a nm² in the last cycle, and counts from 0.15. It's unlimited, as in chemical vapour deposition, if it's over 30 or if a dose of the precursor by itself still deposits over a quarter as much after 200 to 1,900 s of it, on the shared steps, which lack any traps or routes that this cycle's add. That deposit may then still be changing, by tenfold or more. What one reactant deposits otherwise is named at about that share, and etching is a net loss of the metal. Such rates assume an endless supply of gas. Self-limited growth needn't be saturated, since the cycle may clear the residues that stop a reactant by itself. A window is where growth is self-limited, the metal's share of the deposit is within 9 at.% of the film's, the precursor doesn't go on depositing with its residues, and no foreign solid is named. One is named only if it's favoured at the end of every dose (in unlimited growth, of the precursor's), among the elements and the incomplete set of compounds, nearly all binary, that were calculated. The face also has to hold over one atom a nm² of each of its foreign elements, even if only in whole ligands, so a solid may be favoured within a window too. Of several, the one that gains most for each of its atoms is named, though another may be more stable. All four functionals put every checked deposition from a halide, a carbonyl or RuO4 too far uphill, by about half of its enthalpy's mean size, so a lack of growth, or etching, may be false even where they agree.", "doubt": "Any metal from the precursor by itself grows at this compound face's rates, though it would soon cover the face, so such growth may be false. The precursor's carbon has no sink in the model's main runs, so any that stays shuts the face, and limits the growth by assumption. A lack of deposition by the precursor alone, or a window's upper end, is therefore no sign that it's stable. In the other limit, if its carbon can also become graphite with no barrier, which may be too easy, the precursor alone first goes on depositing at 75 °C in rev-vdW-DF2. Only bare C atoms and chains become graphite, so any other fragments can jam the face, and delay that by over 100 K. In r²SCAN+rVV10 the equations couldn't be integrated at some temperatures up to 400 °C, which count as giving no growth.", "rev-vdW-DF2": {"outcomes": {"50 to 175 °C": "unlimited growth, off the film's composition, with solid C favoured; the co-reactant by itself, from the clean face, goes on depositing its own metal", "200 to 275 °C": "the cycles deposit an excess of the co-reactant's metal, with solid Al2O3 favoured; the co-reactant by itself, from the clean face, goes on depositing its own metal", "300 to 325 °C": "the cycles deposit an excess of the co-reactant's metal, with solid Al2O3 favoured; the co-reactant by itself, from the clean face, goes on depositing its own metal; the precursor by itself deposits more if its residues can form Ni3C (which is unstable to its elements at 300 °C, and so stands for an impure film)", "350 to 375 °C": "the cycles deposit an excess of the co-reactant's metal, with solid C favoured; the co-reactant by itself, from the clean face, goes on depositing its own metal", "400 to 650 °C": "unlimited growth, off the film's composition, with solid C favoured; the co-reactant by itself, from the clean face, goes on depositing its own metal"}, "°C": [100, 150, 200, 250, 300, 350, 400], "Ni in a cycle": [5.2, 1.4, 0.015, 0, 0, 0, 0.46], "Al in a cycle": [770, 6900, 45000, 210000, 910000, 1700000, 1800000], "Ni from the precursor alone, with no sink for its carbon": [5.0, 75, 480, 2000, 3700, 1200, 430], "the same if its residues can form solids": [5.3, 81, 530, 1700, 6000, 280, 3.3], "Ni from the precursor alone, if its residues can form solids, and its carbon graphite, with no barrier": [5.0, 74, 480, 1700, 5900, 270, 3.3], "atoms from AlH(CH3)2 alone, in one dose after a long exposure of the clean face": [820, 5300, 32000, 250000, 980000, 1800000, 2100000], "still_changing_in_the_last_cycle": "100 to 125 and 175 to 200 °C", "C left in broken ligands by its first dose": [0.85, 1.3, 1.3, 1.3, 1.5, 1.5, 2.6]}, "r²SCAN+rVV10": {"outcomes": {"50 °C": "no growth of Ni2Al3, with solid C favoured", "75 °C": "no growth of Ni2Al3, with solid C favoured; the co-reactant by itself, from the clean face, goes on depositing its own metal", "100 °C": "the cycles deposit an excess of the co-reactant's metal, with solid C favoured; the co-reactant by itself, from the clean face, goes on depositing its own metal", "125 to 150 °C": "unlimited growth, off the film's composition, with solid C favoured; the co-reactant by itself, from the clean face, goes on depositing its own metal", "175 to 325 °C": "the cycles deposit an excess of the co-reactant's metal, with solid Al2O3 favoured; the co-reactant by itself, from the clean face, goes on depositing its own metal", "350 °C": "the cycles deposit an excess of the co-reactant's metal, with solid Al2O3 favoured; the co-reactant by itself, from the clean face, goes on depositing its own metal; the precursor by itself deposits more if its residues can form Ni3C (which is unstable to its elements at 300 °C, and so stands for an impure film)", "375 °C": "the equations couldn't be integrated", "400 °C": "the cycles deposit an excess of the co-reactant's metal, with solid Al2O3 favoured; the co-reactant by itself, from the clean face, goes on depositing its own metal; the precursor by itself deposits more if its residues can form Ni3C (which is unstable to its elements at 300 °C, and so stands for an impure film)", "425 to 625 °C": "unlimited growth, off the film's composition, with solid C favoured; the co-reactant by itself, from the clean face, goes on depositing its own metal", "650 °C": "unlimited growth, off the film's composition, with solid C favoured; a dose converts or removes nearly all of the main solid within reach, so the amounts may depend on that assumed depth; the co-reactant by itself, from the clean face, goes on depositing its own metal"}, "°C": [100, 150, 200, 250, 300, 350, 400], "Ni in a cycle": [0.057, 1.4, 0.065, 0, 0, 0, 0.0053], "Al in a cycle": [9.5, 360, 3100, 23000, 170000, 730000, 1900000], "Ni from the precursor alone, with no sink for its carbon": [0, 0.92, 17, 200, 1900, 8300, 1700], "the same if its residues can form solids": [0, 0.84, 19, 150, 1400, 11000, 2700], "Ni from the precursor alone, if its residues can form solids, and its carbon graphite, with no barrier": [0, 0.82, 17, 150, 1400, 11000, 2700], "atoms from AlH(CH3)2 alone, in one dose after a long exposure of the clean face": [11, 370, 2800, 25000, 170000, 740000, 1900000], "still_changing_in_the_last_cycle": "175 to 225 and 625 °C", "C left in broken ligands by its first dose": [0.1, 0.64, 1.2, 1.4, 1.6, 1.5, 1.5], "at_75_°C_where_the_cycles_give_no_growth": {"left_on_each_nm2": {"AlH2(CH3)*": 8.0, "Al*": 6.0, "Ni(CO)2*": 3.6, "H*": 2.9}, "most_limiting_step": "Ni(CO)* → Ni* + CO*, in the dose and purge of AlH(CH3)2. Its barrier on the bare face is 1.10 eV. Made ten times faster both ways, it raises the growth a few cycles later from 0.0085 to 0.015, the most of 14 tried that pile up no residue. Over the last 20 of 200 more cycles the mean growth is 0.013 with that haste, and 0.0085 without. It makes a bare adatom, which real growth may not need."}}, "optB88-vdW": {"outcomes": {"50 to 200 °C": "unlimited growth, off the film's composition, with solid C favoured; the co-reactant by itself, from the clean face, goes on depositing its own metal", "225 to 275 °C": "the cycles deposit an excess of the co-reactant's metal, with solid C favoured; the co-reactant by itself, from the clean face, goes on depositing its own metal", "300 to 325 °C": "the cycles deposit an excess of the co-reactant's metal, with solid C favoured; the co-reactant by itself, from the clean face, goes on depositing its own metal; the precursor by itself deposits more if its residues can form Ni3C (which is unstable to its elements at 300 °C, and so stands for an impure film)", "350 to 375 °C": "the cycles deposit an excess of the co-reactant's metal, with solid C favoured; the co-reactant by itself, from the clean face, goes on depositing its own metal", "400 to 500 °C": "unlimited growth, off the film's composition, with solid C favoured; the co-reactant by itself, from the clean face, goes on depositing its own metal", "525 to 550 °C": "unlimited growth, off the film's composition, with solid C favoured; a dose converts or removes nearly all of the main solid within reach, so the amounts may depend on that assumed depth; the co-reactant by itself, from the clean face, goes on depositing its own metal", "575 to 650 °C": "unlimited growth, off the film's composition, with solid C favoured; the co-reactant by itself, from the clean face, goes on depositing its own metal"}, "°C": [100, 150, 200, 250, 300, 350, 400], "Ni in a cycle": [17, 66, 9.3, 0, 0, 0, 2.2], "Al in a cycle": [130, 2200, 9600, 4000, 27000, 28000, 64000], "Ni from the precursor alone, with no sink for its carbon": [22, 310, 1600, 5300, 25, 2.4, 2.3], "the same if its residues can form solids": [24, 350, 1500, 140, 230, 1.9, 0.68], "Ni from the precursor alone, if its residues can form solids, and its carbon graphite, with no barrier": [21, 300, 1300, 140, 200, 1.9, 0.67], "atoms from AlH(CH3)2 alone, in one dose after a long exposure of the clean face": [130, 1300, 2300, 1700, 22000, 58000, 120000], "still_changing_in_the_last_cycle": "75 to 250 °C", "C left in broken ligands by its first dose": [1.5, 1.7, 1.7, 1.8, 2.0, 2.6, 3.2]}, "RPBE": {"outcomes": {"50 to 100 °C": "the cycles deposit an excess of the co-reactant's metal, with solid C favoured; the co-reactant by itself, from the clean face, goes on depositing its own metal", "125 °C": "the cycles deposit an excess of the co-reactant's metal, with solid Al4C3 favoured; the co-reactant by itself, from the clean face, goes on depositing its own metal", "150 °C": "the cycles deposit an excess of the co-reactant's metal; the co-reactant by itself, from the clean face, goes on depositing its own metal", "175 to 225 °C": "the cycles deposit an excess of the co-reactant's metal, with solid Al4C3 favoured; the co-reactant by itself, from the clean face, goes on depositing its own metal", "250 to 650 °C": "the cycles deposit an excess of the co-reactant's metal, with solid C favoured; the co-reactant by itself, from the clean face, goes on depositing its own metal"}, "°C": [100, 150, 200, 250, 300, 350, 400], "Ni in a cycle": [0, 0, 0, 0, 0, 0, 0], "Al in a cycle": [1300, 11000, 23000, 21000, 4000, 5000, 8500], "Ni from the precursor alone, with no sink for its carbon": [0, 0.025, 0.025, 0.036, 0.028, 0.029, 0.025], "Ni from the precursor alone, if its residues can form solids, and its carbon graphite, with no barrier": [0, 0.029, 0.025, 0.05, 0.034, 0.029, 0.028], "atoms from AlH(CH3)2 alone, in one dose after a long exposure of the clean face": [1300, 11000, 2800, 5100, 3200, 4800, 8400], "still_changing_in_the_last_cycle": "175 to 350 °C", "C left in broken ligands by its first dose": [0.088, 0.057, 0.02, 0.009, 0, 0, 0]}, "rev-vdW-DF2, if every adsorbate crowds every other": {"50 to 75 °C": "no growth of Ni2Al3, with solid C favoured", "100 °C": "unlimited growth, with solid C favoured", "125 to 150 °C": "unlimited growth, with solid C favoured; the co-reactant by itself, from the clean face, goes on depositing its own metal", "175 to 275 °C": "unlimited growth, off the film's composition, with solid C favoured; the co-reactant by itself, from the clean face, goes on depositing its own metal", "300 to 350 °C": "unlimited growth, off the film's composition, with solid C favoured; the co-reactant by itself, from the clean face, goes on depositing its own metal; the precursor by itself deposits more if its residues can form Ni3C (which is unstable to its elements at 300 °C, and so stands for an impure film)", "375 °C": "the cycles deposit an excess of the co-reactant's metal, with solid Al2O3 favoured; the co-reactant by itself, from the clean face, goes on depositing its own metal; the precursor by itself deposits more if its residues can form Ni3C (which is unstable to its elements at 300 °C, and so stands for an impure film)", "400 to 450 °C": "the cycles deposit an excess of the co-reactant's metal, with solid C favoured; the co-reactant by itself, from the clean face, goes on depositing its own metal; the precursor by itself deposits more if its residues can form Ni3C (which is unstable to its elements at 300 °C, and so stands for an impure film)", "475 to 550 °C": "unlimited growth, off the film's composition, with solid C favoured; the co-reactant by itself, from the clean face, goes on depositing its own metal; the precursor by itself deposits more if its residues can form Ni3C (which is unstable to its elements at 300 °C, and so stands for an impure film)", "575 to 650 °C": "unlimited growth, off the film's composition, with solid C favoured; the co-reactant by itself, from the clean face, goes on depositing its own metal"}}, "one_simulated_cycle": {"about": "Cycle 100 of rev-vdW-DF2's simulation at 50 °C, on each nm². Only the largest amounts are given.", "doses": [{"dose": "Ni(CO)4", "gases_given_off_less_taken_up": {"H2(g)": 1.8, "CO(g)": 0.45, "Ni(CO)4(g)": -0.15, "Al(CH3)3(g)": 0.057}, "left_after_its_purge": {"Al*": 12, "Al(CH3)*": 3.8, "Ni(CO)2*": 3.4, "AlH2(CH3)*": 3.0, "H*": 3.0, "AlH(CH3)*": 1.2}, "change_in_solids": {"Al(s)": -0.051, "NiAl3(s)": 0.047}}, {"dose": "AlH(CH3)2", "gases_given_off_less_taken_up": {"AlH(CH3)2(g)": -34, "Al(CH3)3(g)": 25, "H2(g)": 17, "[AlH(CH3)2]2(g)": -1.6, "CO(g)": 0.15}, "left_after_its_purge": {"Al*": 12, "AlH2(CH3)*": 4.8, "Ni(CO)2*": 3.4, "H*": 3.1, "Al(CH3)*": 2.3, "AlH(CH3)*": 1.2}, "change_in_solids": {"Al(s)": 12, "NiAl3(s)": 0.098}}]}, "simulated_window_up_to_400_°C": {"rev-vdW-DF2": "none", "r²SCAN+rVV10": "none", "optB88-vdW": "none", "RPBE": "none", "agreement": "No functional has one.", "rev-vdW-DF2, if every adsorbate crowds every other": "none"}}